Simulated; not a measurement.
{"formula": "C3H6NO5PZn", "space_group": "P2_1/c", "property": "electric field gradients and quadrupole couplings", "method": {"name": "r²SCAN+rVV10", "program": "dft", "known_error": "In our tests on 74 crystals, 83 quadrupole couplings of various elements lay typically 10% from the measured ones, and within 25% four times in five, though small ones can be far off."}, "notes": ["The gradients are for atoms at rest. Vzz is the tensor's principal value of largest size. A coupling is the size of eQVzz/h, for the isotope's tabulated quadrupole moment Q (Stone, IAEA, INDC(NDS)-0833, 2021). A site's number counts its element's sites in the structure's order.", "Our tests had no ²H, and no ¹⁴N in a molecule. Where water or a CH₃, NH₃ or NH₄ group turns, a measured coupling is an average, and can be far smaller.", "The remaining notes are on the crystal's structure and ground state.", "The gap in r²SCAN+rVV10 is typically 20 to 30% too narrow, by our tests."], "caution": "Some of these results are doubtful; see the notes after them.", "structure": {"cell": {"a": 8.161, "b": 9.777, "c": 8.71, "beta": 108.97}, "sites": [["N", "4e", 0.192, 0.0482, 0.4317], ["H", "4e", 0.1233, 0.5311, 0.6186], ["H", "4e", 0.1063, 0.5328, 0.8933], ["H", "4e", 0.1516, 0.1048, 0.513], ["H", "4e", 0.2237, 0.1085, 0.0554], ["H", "4e", 0.3098, 0.2049, 0.3395], ["H", "4e", 0.3104, 0.0062, 0.4948], ["Zn", "4e", 0.346, 0.6864, 0.3577], ["C", "4e", 0.0319, 0.2125, 0.2215], ["C", "4e", 0.2015, 0.1339, 0.2933], ["C", "4e", 0.2285, 0.0438, 0.1595], ["P", "4e", 0.4342, 0.5464, 0.7207], ["O", "4e", 0.0328, 0.1831, 0.6397], ["O", "4e", 0.0978, 0.6594, 0.2519], ["O", "4e", 0.4415, 0.6341, 0.5801], ["O", "4e", 0.4232, 0.5608, 0.2254], ["O", "4e", 0.4401, 0.6323, 0.8697]], "relaxed_in": "r²SCAN+rVV10", "starting_structure": "a measured one from the Crystallography Open Database"}, "values": {"sites": {"N": {"Vzz_1e21_V_per_m2": 2.58, "asymmetry": 0.2, "Vzz_axis": "towards a neighbouring C", "isotope": "14N", "quadrupole_coupling_size_MHz": 1.27, "highest_NQR_line_MHz": 1.02}, "H1": {"Vzz_1e21_V_per_m2": 2.71, "asymmetry": 0.04, "isotope": "2H", "quadrupole_coupling_size_MHz": 0.187, "highest_NQR_line_MHz": 0.142}, "H2": {"Vzz_1e21_V_per_m2": 2.56, "asymmetry": 0.06, "isotope": "2H", "quadrupole_coupling_size_MHz": 0.177, "highest_NQR_line_MHz": 0.135}, "H3": {"Vzz_1e21_V_per_m2": 2.67, "asymmetry": 0.05, "isotope": "2H", "quadrupole_coupling_size_MHz": 0.185, "highest_NQR_line_MHz": 0.141}, "H4": {"Vzz_1e21_V_per_m2": 2.75, "asymmetry": 0.03, "isotope": "2H", "quadrupole_coupling_size_MHz": 0.19, "highest_NQR_line_MHz": 0.144}, "H5": {"Vzz_1e21_V_per_m2": 2.51, "asymmetry": 0.06, "isotope": "2H", "quadrupole_coupling_size_MHz": 0.173, "highest_NQR_line_MHz": 0.132}, "H6": {"Vzz_1e21_V_per_m2": 2.88, "asymmetry": 0.03, "isotope": "2H", "quadrupole_coupling_size_MHz": 0.199, "highest_NQR_line_MHz": 0.151}, "Zn": {"Vzz_1e21_V_per_m2": -2.33, "asymmetry": 0.54, "isotope": "67Zn", "quadrupole_coupling_size_MHz": 6.88, "highest_NQR_line_MHz": 1.97}, "C1": {"Vzz_1e21_V_per_m2": 3.79, "asymmetry": 0.35}, "C2": {"Vzz_1e21_V_per_m2": 3.41, "asymmetry": 0.42}, "C3": {"Vzz_1e21_V_per_m2": 1.17, "asymmetry": 0.51}, "P": {"Vzz_1e21_V_per_m2": -0.34, "asymmetry": 0.88}, "O1": {"Vzz_1e21_V_per_m2": -12.8, "asymmetry": 0.49, "isotope": "17O", "quadrupole_coupling_size_MHz": 7.94, "highest_NQR_line_MHz": 2.28}, "O2": {"Vzz_1e21_V_per_m2": -11.3, "asymmetry": 0.89, "isotope": "17O", "quadrupole_coupling_size_MHz": 7.02, "highest_NQR_line_MHz": 1.89}, "O3": {"Vzz_1e21_V_per_m2": 9.49, "asymmetry": 0.29, "isotope": "17O", "quadrupole_coupling_size_MHz": 5.88, "highest_NQR_line_MHz": 1.73}, "O4": {"Vzz_1e21_V_per_m2": 8.49, "asymmetry": 0.38, "isotope": "17O", "quadrupole_coupling_size_MHz": 5.26, "highest_NQR_line_MHz": 1.53}, "O5": {"Vzz_1e21_V_per_m2": 8.12, "asymmetry": 0.37, "isotope": "17O", "quadrupole_coupling_size_MHz": 5.03, "highest_NQR_line_MHz": 1.47}}}, "ground_state": {"method": "r²SCAN+rVV10", "program": "dft", "energy_above_hull_meV_per_atom": 133, "magnetic_order": "none"}, "notes_on_the_results": {"notes": ["By Löwdin's projections, N's p orbital along the axis of Vzz holds 1.26 electrons, and the two across it 1.41 each on average. These counts move charge from anions to cations, so they compare only between sites with like neighbours, and to about 0.03 electron. In our tests an imbalance of under 0.2 electron followed the gradient poorly.", "Where the asymmetry is near 1, Vzz's sign and axis say little."]}, "run_times": {"this_property": ["r²SCAN+rVV10 single point with electric field gradients (68 atoms, 60 k-points): 33 s on 16 vCPUs (AMD EPYC).", "r²SCAN+rVV10 single point (68 atoms, 60 k-points): 32 s on 16 vCPUs (AMD EPYC).", "Together these used 17 vCPU-minutes."]}}